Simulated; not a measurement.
{"property": "capture of carriers at a defect's level", "host": "monoclinic HfO₂", "formula": "HfO2", "space_group": "P2_1/c", "defect": "Ni on a site of Hf", "symbol": "Ni_Hf", "level": "(-1/-2)", "series": ["Capture at the levels of Ni_Hf in monoclinic HfO₂", "Capture at the (-1/-2) level of Ni_Hf in monoclinic HfO₂, alone and with a neighbouring defect", "Capture at the (-1/-2) level of defects on a site of Hf in monoclinic HfO₂", "Capture at the (-1/-2) level of Ni on a cation's site, in several hosts"], "method": "Every value is calculated by DFT, and not measured, in our plane-wave PAW DFT code. Each is under its method's name: the screened hybrid HSE06; DD-r²SCAN, which is r²SCAN with a share of 1/ε∞ = 0.22 of unscreened exact exchange; the middle-range hybrid HISS; or plain r²SCAN, whose gap is too narrow. The cell has 144 sites, on r²SCAN's lattice, with one mean-value k-point and smooth cutoffs centred on 510 eV (HSE06 and HISS) and 540 eV (DD-r²SCAN and r²SCAN). Each charge's start came from a search of many sites, shapes and spins in r²SCAN and HSE06. HSE06 relaxed those starts. To find two states that a downhill path joins, one charge's structure is then given the other charge and relaxed. Each method relaxed both states at those spins, and followed each along the line through the minima, with closed shells kept unpolarised. Lower electronic states were searched for at both minima's structures, and not at the other points. The points take a looser SCF tolerance than the default, which moved a test's energy by under 0.2 meV. Where the carrier leaves its orbital on the defect, the difference of the two curves is extended as a straight line. Levels have Kumagai and Oba's correction (Phys. Rev. B 89, 195205), and count from that method's own band edges. The ions beyond the cell are added, as a second vibration that a point charge displaces, to the relaxation energies, Huang–Rhys factors, light, barriers and cross-sections. Cross-sections follow Alkauskas, Yan and Van de Walle (Phys. Rev. B 90, 075202), on each method's anharmonic curves. All take HSE06's electron–phonon coupling with the bands within 26 meV of the edge, uncorrected for the cell's charge, and a point charge's Sommerfeld factor at HSE06's harmonic mean mass. That analysis is by our own code. There is no spin–orbit coupling, dispersion term, vibrational entropy or narrowing of the gap by vibrations.", "lab_check": {"result": "This kind missed most of the marks that were set before it was compared with measurements. Only its levels passed. The figures are HSE06's, mostly for Si, Ge and GaN, and no gate oxide or silicon nitride was checked.", "levels": "Passed in HSE06 and DD-r²SCAN, and missed in the other two. 55 of 57 were found, and missed by 0.13 eV on average (10% of the gap), and by up to 0.67. DD-r²SCAN's missed by 0.13, HISS's by 0.18 and r²SCAN's by 0.28. Differences within a host missed by 0.14 eV, which is 90% of their mean size, though those over 0.2 eV had the right sign in 93% of pairs. The only three in oxides (Ga₂O₃ and ZnO) were all about 0.4 eV too shallow (34 to 71% of their depth). HSE06's gaps of GaN and AlN are 8% too narrow, and the other hybrids' 5 to 16% too wide. Oxides' gaps may be further off.", "relaxation_energies": "Missed. 20 were too large by 0.17 eV on average (53% of the measured mean), as an offset and not a factor, and the other hybrids' were larger still. In GaN about 0.07 eV of that comes from how the measured ones are defined. Changes within a host were good to 28%, and those over 0.1 eV had the right sign in 96% of pairs. Ten phonon energies were 37% too low, largely as they leave out the ions beyond the cell.", "light": "Missed. All 16 energies were too low, by 0.45 eV on average (17%; DD-r²SCAN's missed by 12% and HISS's by 11%) and by up to 1.3 in ZnO, though changes over 0.2 eV within a host all had the right sign. Ten widths in GaN were within 11% on average, but their order was unreliable.", "cross_sections": "Missed badly. 30 of 44 got a value. The 16 that release under three times their relaxation energy were off by a median factor of 10, and by up to 10⁵. The other 14 were off by a median factor of about 6,000, and by up to 10¹⁰ or more, nearly all too low, as were all 7 at attractive centres.", "barriers": "Missed. The cross-sections' own had a value for only 11, which missed by 0.02 eV on average, or as much as their size. Of the 16 classical barriers on the curves, 8 were under 0.1 eV, and the rest were 0.12 to 2.3 eV. So a high barrier or a small cross-section here doesn't show that the real capture is slow."}, "known_error": "A random sample, of 69 levels of 25 defects, was repeated in HSE06 in a cell about twice as large, at one k-point. In gaps over 2 eV the levels moved by 0.3% of the gap on average, the relaxation energies by 1.5% of their mean and the barriers by 5% of theirs. In narrower gaps those were 1.3%, 7% and 27%, the last mostly in a few cases. Cross-sections typically moved under twofold, but at worst by over 10⁵ (in Ge). By the later, fuller set of those repeats, about one in nine distances between the minima, and one in seven Huang–Rhys factors, moved by 10% or more. Searching 26 crossings in all coordinates changed their barriers by about 20% of their mean, and lowered 5 by over 0.1 eV. In a small cell, VASP's HSE06 repeated 172 sums of the two relaxation energies to 0.3% of their mean in the wider gaps, and to 0.5% in the narrower. In one more it ended in another electronic state, and was 55% higher. A barrier that rests on an extended curve is rough. Searching 47 defects again, with three times the random moves, found a state that was over 0.1 eV lower at 5 of their 154 stable charges (3%), all in oxides.", "definitions": "Q is the mass-weighted distance along the straight line from the higher charge's minimum (x = 0) to the lower's (x = 1). A charge's relaxation energy is its energy at the other's structure above its own minimum. Its phonon energy is from the cell's curvature along Q about that minimum, and its Huang–Rhys factor counts the phonons in its relaxation. A barrier on the curves is the least classical energy at which the two states meet, with the carrier at its band's edge. Tunnelling or a crossing off the line can make a real activation energy far lower, and a repulsive centre's field adds to it. Marcus's is (released − λ)²/4λ, for the mean relaxation energy λ, where the two are within twofold. A capture is inverted if it releases more than the final charge's relaxation energy. Light's energies are vertical ones, between the level and that band's edge. They're given where they lie in the gap and both charges keep the carrier on the defect, and don't show that it glows. A width is at half height, for a Gaussian. It takes one vibration along the line for all those in the cell, and so is narrower than they would give wherever soft and stiff ones both take part. A cross-section is for direct capture by many phonons alone, into one final structure, and is the coefficient over √(3kT/m), with the density-of-states mass. It leaves out capture through excited or hydrogen-like states, other vibrations, Auger capture and light, so a real one can be far larger. The carrier is taken to be in its band, though many oxides trap holes by themselves. A host's atom between the sites, with an empty site beside it, has sometimes just swung aside by about 1 Å, with its bonds whole. A small v is a vacancy.", "notes_with_values_in_HSE06_unless_they_name_another_method": ["In this host HSE06 traps a hole with no defect, about 0.11 eV from its band's edge. So a defect binds one only by as much as its level is deeper than that.", "Some of these results are doubtful; see the notes after them."], "band_gap_eV": {"HSE06": 5.72, "DD-r²SCAN": 6.58, "HISS": 6.58, "r²SCAN": 4.59}, "level_above_valence_band_eV": {"HSE06": 1.46, "DD-r²SCAN": 1.63, "HISS": 1.69, "r²SCAN": 1.2}, "distance_between_the_minima_u½Å": {"HSE06": 2.26, "DD-r²SCAN": 2.23, "HISS": 2.36, "r²SCAN": 2.1}, "longest_move_of_an_atom_Å": {"HSE06": 0.25, "DD-r²SCAN": 0.22, "HISS": 0.26, "r²SCAN": 0.23}, "part_of_each_relaxation_energy_from_ions_beyond_the_cell_eV": 0.28, "states": [{"charge": -1, "net_spin_μB": 1, "structure_in_HSE06": "One Ni lies 0.33 Å from a 7-fold site of Hf, with 6 O at 1.85 to 2.21 Å.", "relaxation_energy_eV": {"HSE06": 1.06, "DD-r²SCAN": 0.99, "HISS": 1.15, "r²SCAN": 0.92}, "phonon_energy_meV": {"HSE06": 42, "DD-r²SCAN": 39, "HISS": 43, "r²SCAN": 40}, "Huang_Rhys_factor": {"HSE06": 22.0, "DD-r²SCAN": 22.0, "HISS": 23.0, "r²SCAN": 19.0}}, {"charge": -2, "net_spin_μB": 2, "structure_in_HSE06": "One Ni lies on a 7-fold site of Hf, with 6 O at 1.97 to 2.29 Å.", "relaxation_energy_eV": {"HSE06": 1.27, "DD-r²SCAN": 1.25, "HISS": 1.43, "r²SCAN": 1.08}, "phonon_energy_meV": {"HSE06": 38, "DD-r²SCAN": 38, "HISS": 38, "r²SCAN": 37}, "Huang_Rhys_factor": {"HSE06": 30.0, "DD-r²SCAN": 29.0, "HISS": 33.0, "r²SCAN": 25.0}}], "electron_capture": {"reaction": "Ni_Hf(-1) + e⁻ → Ni_Hf(-2)", "centre": "repulsive", "energy_released_eV": {"HSE06": 4.26, "DD-r²SCAN": 4.95, "HISS": 4.88, "r²SCAN": 3.38}, "barrier_on_the_curves_eV": {"DD-r²SCAN": "over 2.5"}, "Marcus's_barrier_eV": {"HSE06": 2.07, "DD-r²SCAN": "over 2.5", "HISS": "over 2.5", "r²SCAN": 1.42}, "emitted_light_eV": {"HSE06": 3.0, "DD-r²SCAN": 3.7, "HISS": 3.46, "r²SCAN": 2.3}, "its_width_at_0_K_eV": {"HSE06": 0.61, "DD-r²SCAN": 0.62, "HISS": 0.65, "r²SCAN": 0.57}, "absorbed_light_that_frees_the_carrier_eV": {"HSE06": 5.32, "DD-r²SCAN": 5.94, "HISS": 6.03, "r²SCAN": 4.3}, "doubts_on_the_cross_section": "In HSE06 the capture releases over three times its relaxation energy, where one vibration gives far too little, and other routes usually take over.", "direct_multiphonon_cross_section_at_300_K_cm²": {"HSE06": "under 1e-24", "DD-r²SCAN": "under 1e-24", "HISS": "under 1e-24", "r²SCAN": "under 1e-24"}, "in_HSE06": {"coupling_eV_per_u½Å": 0.011, "coupling_taken_at": "Ni_Hf(-2)", "Sommerfeld_factor_at_300_K": 0.009}}, "hole_capture": {"reaction": "Ni_Hf(-2) + h⁺ → Ni_Hf(-1)", "centre": "attractive", "energy_released_eV": {"HSE06": 1.46, "DD-r²SCAN": 1.63, "HISS": 1.69, "r²SCAN": 1.2}, "barrier_rests_on_an_extended_curve_in": "HSE06, DD-r²SCAN and r²SCAN", "barrier_on_the_curves_eV": {"HSE06": 0.05, "r²SCAN": 0.03}, "Marcus's_barrier_eV": {"HSE06": 0.02, "DD-r²SCAN": 0.06, "HISS": 0.03, "r²SCAN": 0.01}, "emitted_light_eV": {"HSE06": 0.4, "DD-r²SCAN": 0.64, "HISS": 0.55, "r²SCAN": 0.29}, "its_width_at_0_K_eV": {"DD-r²SCAN": 0.48}, "absorbed_light_that_frees_the_carrier_eV": {"HSE06": 2.72, "DD-r²SCAN": 2.88, "HISS": 3.12, "r²SCAN": 2.28}, "doubts_on_the_cross_section": "With the coupling at Ni_Hf(-2) instead, HSE06 gives 4.2e-16 cm². A value over 1.4e-14 cm² passes what s-wave scattering allows at 300 K, so it only shows that the capture is very fast.", "direct_multiphonon_cross_section_at_300_K_cm²": {"HSE06": 4.4e-14, "DD-r²SCAN": 7e-15, "HISS": 1.6e-14, "r²SCAN": 6.4e-14}, "its_range_among_the_hybrids_in_decades": 0.8, "in_HSE06": {"coupling_eV_per_u½Å": 0.015, "coupling_taken_at": "Ni_Hf(-1)", "Sommerfeld_factor_at_300_K": 30.0, "coefficient_at_300_K_cm³_per_s": 2.9e-07, "cross_section_cm²": {"150 K": 6.9e-14, "450 K": 3.6e-14}, "its_activation_energy_near_300_K_eV": -0.01}}, "agreement_between_methods": {"the_level_lies": {"in the gap's lower half": "HSE06, DD-r²SCAN, HISS and r²SCAN"}, "the_lower_barrier_on_the_curves_is": {"the hole's": "HSE06, DD-r²SCAN, HISS and r²SCAN"}, "the_electron's_capture_is": {"inverted": "HSE06, DD-r²SCAN, HISS and r²SCAN"}, "the_hole's_capture_is": {"inverted": "HSE06, DD-r²SCAN, HISS and r²SCAN"}, "range_of_λ_among_the_hybrids_as_percent_of_its_mean": 14}, "atoms_in_HSE06": {"orbital_that_takes_the_carrier": "By Löwdin's projections at x = 0.5 and one k-point, which can make like atoms differ, it has 34% on Ni1 (mostly d), 20% on O1 (mostly p), 17% on O2 (mostly p), 11% on O3 (mostly p) and 6% on O6 (mostly p), and 2% on the half of the atoms that is furthest from the defect.", "bonds_and_near_distances_that_change_most_Å_from_-1_to_-2": ["O3–Ni1 2.013 → 2.292", "O1–Ni1 1.853 → 2.042", "O6–Hf3 2.303 → 2.187", "O2–Ni1 1.854 → 1.968", "O3–Hf1 2.256 → 2.155", "Hf2–O2 2.056 → 1.970"], "columns": "atom | place at x = 0, in Å from the defect's middle | move to x = 1, in Å | moments at x = 0 and 1, in μB | Bader charges likewise", "nearest_atoms": ["Ni1 | 0.00 0.00 0.00 | 0.01 -0.01 -0.11 | 0.99 1.74 | 1.54 1.38", "O1 | 0.65 -0.72 1.58 | 0.01 -0.04 0.09 | -0.05 0.05 | -1.19 -1.32", "O2 | 1.58 0.97 0.02 | 0.10 0.05 -0.01 | -0.04 0.05 | -1.22 -1.32", "O3 | -1.56 -1.12 0.60 | -0.17 -0.12 0.12 | -0.03 0.03 | -1.31 -1.39", "O4 | 1.01 -1.59 -1.00 | 0.01 -0.01 -0.01 | 0.07 0.04 | -1.31 -1.33", "O5 | -1.20 1.50 0.96 | -0.01 -0.02 -0.03 | 0.06 0.03 | -1.36 -1.38", "O6 | -0.76 1.26 -1.65 | -0.02 0.10 -0.10 | -0.01 0.02 | -1.34 -1.38", "Hf1 | -2.73 0.34 1.86 | 0.01 -0.03 -0.01 | 0.00 0.00 | 2.77 2.77", "Hf2 | 2.76 2.47 -0.73 | 0.02 0.00 0.01 | 0.00 0.01 | 2.76 2.74", "Hf3 | 0.31 2.88 -2.89 | -0.01 0.00 0.00 | 0.00 0.00 | 2.76 2.77"]}, "curves_in_HSE06": {"columns": "x | Q in u½Å | the cell's energy in eV above its own minimum, of Ni_Hf(-1) | of Ni_Hf(-2). Brackets mark a point that the curve leaves out, as one charge's electrons are changing their state there or before it, and a dash one that wasn't obtained.", "points": ["-1.32 | -2.98 | 2.638 | 6.724", "-1.02 | -2.29 | 1.433 | 4.784", "-0.70 | -1.59 | 0.632 | 3.224", "-0.39 | -0.87 | 0.174 | 2.013", "0.00 | 0.00 | 0.000 | 0.984", "0.25 | 0.56 | 0.061 | 0.533", "0.50 | 1.13 | 0.226 | 0.229", "0.75 | 1.69 | 0.471 | 0.055", "1.00 | 2.26 | 0.774 | 0.000", "1.39 | 3.15 | (1.238) | 0.128", "1.86 | 4.20 | – | 0.584", "2.35 | 5.31 | – | 1.387", "2.88 | 6.50 | – | 2.592"]}, "host_crystal": {"primitive_cell_Å": ["5.1136 0.0000 -0.0068", "0.0000 5.1816 0.0000", "-0.8647 0.0000 5.2237"], "supercell_matrix": [[-1, 2, -1], [1, 2, 1], [2, -1, -1]], "nearest_image_Å": 12.4, "means_over_directions_in_r²SCAN": {"optical_permittivity": 4.55, "static_permittivity": 17.6, "mean_longitudinal_optical_phonon_meV": 83}, "masses_of_one_band_and_valley_in_HSE06": {"electron": {"density_of_states": 1.6, "harmonic_mean": 1.3}, "hole": {"density_of_states": 3.1, "harmonic_mean": 2.7}}}, "notes_on_the_results": {"notes_with_values_in_HSE06_unless_they_name_another_method": ["In the search for starts Ni_Hf(-1) had another spin within 0.1 eV, so its spin is undecided."]}, "run_times": ["HSE06 relaxation and search for lower electronic states in our DFT code, 3 runs (144 atoms): 41 to 52 s each on one H200.", "HSE06 in our DFT code: both charges' relaxations, the points of both curves, and the searches for lower electronic states (144 atoms): 309 s on one H200.", "HSE06 relaxation of the perfect supercell, and band edges in the primitive cell, in our DFT code (144 atoms): 19 s on one H200.", "HSE06 electron–phonon couplings with the band edges in our DFT code (144 atoms): 218 s on one H200.", "DD-r²SCAN in our DFT code: both charges' relaxations, the points of both curves, and the searches for lower electronic states (144 atoms): 490 s on one H200.", "DD-r²SCAN relaxation of the perfect supercell, and band edges in the primitive cell, in our DFT code (144 atoms): 17 s on one H200.", "HISS in our DFT code: both charges' relaxations, the points of both curves, and the searches for lower electronic states (144 atoms): 380 s on one H200.", "HISS relaxation of the perfect supercell, and band edges in the primitive cell, in our DFT code (144 atoms): 49 s on one H200.", "r²SCAN in our DFT code: both charges' relaxations, the points of both curves, and the searches for lower electronic states (144 atoms): 1,638 s on 32 vCPUs (AMD EPYC).", "r²SCAN relaxation of the perfect supercell, and band edges in the primitive cell, in our DFT code (144 atoms): 20 s on 32 vCPUs (AMD EPYC)."]}